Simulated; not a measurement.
{"formula": "CaLaY2Te4", "space_group": "P2/m", "property": "optical response and colour of a metal", "method": {"name": "r²SCAN+rVV10", "program": "dft", "known_error": "In our tests on 21 metals, its reflectance near 633 nm missed the measured one by 4 percentage points in the median, but by 19 to 28 in copper, TiN and AuAl₂, and in an earlier test by 38 in VN."}, "notes": ["The spectrum is that of independent particles, without local fields or spin–orbit coupling. The free electrons' damping isn't calculated, but taken as 0.1 eV. The transitions between bands are smeared by 0.1 eV, and their lifetimes, which would smooth peaks and dips, are left out.", "A reflectance is a flat surface's at normal incidence, and the colour is that of its mirror reflection in daylight. They and ε are means over polarisations. The film is free-standing and has that mean ε, and the sunlight is AM1.5G. The sphere is far smaller than the wavelength, and a value for a range is a mean over photon energy. The dip is the lowest clear local minimum from 390 to 750 nm, and its place is only rough.", "r²SCAN+rVV10 misplaces the f levels of La, so the transitions from or to them are unreliable.", "The lowest plasmon is taken as the first energy at which ε₁ rises through zero with an ε₂ under 2, or under 5 if that zero is sharp. The strongest peak of energy loss can lie far higher. Over 8 eV ε₁ often grazes zero, so the plasmon can be many eV wide, and another zero could have counted. Its energy hasn't been tested against measurement."], "values": {"unscreened_plasma_energy_of_free_electrons_eV": 4.14, "least_unscreened_plasma_energy_over_polarisations_eV": 3.89, "polarisation_of_plasmon_and_onset": "in the direction in which the crystal conducts best", "lowest_plasmon_eV": 15.19, "interband_onset_eV": null, "reflectance_percent": {"450 nm": 16, "550 nm": 10, "633 nm": 21, "650 nm": 25}, "permittivity_at_633_nm": {"ε1": 0.18, "ε2": 2.6}, "dip_in_reflectance": {"wavelength_nm": 520, "reflectance_percent": 10}, "interband_ε2": {"0.5 eV": 39, "0.75 eV": 7.8, "1 eV": 3.3, "1.25 eV": 2.5, "1.5 eV": 2.6, "2 eV": 2.3, "3 eV": 2.1, "5 eV": 10}, "colour_CIELAB": {"L*": 42, "a*": 19, "b*": -7, "C*": 21}, "sunlight_absorbed_by_an_opaque_piece_percent": 54, "daylight_through_a_10_nm_film_percent": 80, "width_of_hyperbolic_range_eV": 0.0, "absorption_of_a_small_sphere_in_water_um2_per_um3": {"400 to 700 nm": 15, "700 to 1350 nm": 26}, "mean_interband_ε2_from_800_to_2500_nm": 7.3}, "structure": {"cell": {"a": 7.681, "b": 4.407, "c": 7.695, "beta": 109.36}, "sites": [["Ca", "1a", 0, 0, 0], ["La", "1f", 0, 0.5, 0.5], ["Y", "1e", 0.5, 0.5, 0], ["Y", "1g", 0.5, 0, 0.5], ["Te", "2m", 0.262, 0, 0.76], ["Te", "2n", 0.258, 0.5, 0.2471]], "relaxed_in": "r²SCAN+rVV10", "starting_structure": "a calculated one from the Alexandria database"}, "ground_state": {"method": "r²SCAN+rVV10", "program": "dft", "energy_above_hull_meV_per_atom": 30, "magnetic_order": "none"}, "notes_on_the_results": {"notes": ["The free electrons' plasma energy is 4.14 eV (4.4 along b, 4.1 at 8° from c and 3.9 nearly perpendicular to the bc plane). The plasmon is given for light polarised in the direction in which the crystal conducts best. That polarisation's ε₁ first rises through zero at 1.94 eV, but with an ε₂ of 2.7 that is too damped to count as a plasmon. With such a loss a zero counts only if its width is under a fifth of its energy, and this one's width is 0.90 eV. The lowest zero that is sharp, or has little loss, is the plasmon at 15.19 eV.", "Up to 8 eV, the mean ε₂ of the transitions between bands has a local peak of 10 at 5.0 eV. For light polarised in the direction in which the crystal conducts best, the ε₂ of the transitions between bands is already over 1 at 0.3 eV, the lowest energy that is looked at, so no onset is given. A clear window, in which it stays under 1 just above the plasmon, is looked for only where the plasmon lies under 5 eV.", "At 633 nm, by axis, ε is −0.16 + 2.4i along a, 0.08 + 2.6i along b and 0.62 + 2.8i perpendicular to the ab plane. Depending on the polarisation, the reflectance runs from 19 to 23%, a contrast of 4 points.", "Between 0.5 and 5 eV, a small sphere of it in water absorbs with its most prominent peak at 1.49 eV, where its cross-section for each volume is 52 μm² per μm³ and ε is −3.1 + 2.4i for the polarisation that absorbs most. The sphere's plasmon needs ε₁ near −3.5 and a small ε₂.", "From 5.79 eV to 6.33 eV, ε₁ is negative for one polarisation and positive for another, and that is the widest of several such stretches. But to count as hyperbolic it has to be larger in size than ε₂ in both, and no such range is 0.05 eV wide. Within that stretch it comes nearest at 6.02 eV, where ε is −0.50 + 7.6i at 25° from c and 0.55 + 8.0i at 44° from a."]}, "run_times": {"this_property": ["r²SCAN+rVV10 single point with independent-particle optics (8 atoms, 250 k-points, 149 bands, k·p interpolation between the k-points): 57 s on 16 vCPUs (AMD EPYC)."]}}